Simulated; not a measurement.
{"reaction": "BH2(OtBu) → BH2 + OtBu", "what": "Loss of OtBu from (tert-butoxy)borane as a radical, in the gas", "ligands": {"OtBu": "tert-butoxo"}, "about": "Each species is calculated as one uncharged molecule in vacuum, in its lowest form found, whatever its form in a real solid, liquid or vapour. Molecules are chosen to fill series, and some have never been made.", "series": ["Loss of OtBu from MH2(OtBu) as a radical, in the gas", "Loss of X from BH2X as a radical, in the gas", "Loss of OtBu from B(OtBu)Z2 as a radical, in the gas"], "method": {"program": "The DFT code, in Gaussian basis sets, with all electrons and scalar relativity (X2C).", "structures": "Shapes, conformers and spins were searched with the learned potential OrbMol-v2. The lowest few of each spin were then relaxed in PBE0-D3(BJ), which also gave the harmonic vibrations. That used x2c-TZVPPall on C and H, and the energies' basis on other atoms.", "energies": "Single points on those structures, each with a search for lower electronic states, in x2c-TZVPPall (quadruple zeta from K on) with added diffuse functions, and with no counterpoise correction. Open shells are unrestricted, and so is a singlet where that lowers it. Each species has the spin that is lowest in ωB97M-V, which is the main method. ωB97M(2) is a double hybrid.", "CCSD(T)": "On restricted Hartree–Fock orbitals, in x2c-TZVPPall, plus MP2's change on going to x2c-QZVPPall with added diffuse functions. Hf to Hg instead have cc-pwCVTZ-PP and cc-pwCVQZ-PP, with core potentials. The valence is correlated, with any shells just under it, and the rest is frozen. It isn't extrapolated to a complete basis.", "thermal_terms": "An ideal gas at 1 bar, of rigid rotors with PBE0-D3(BJ)'s unscaled harmonic vibrations. The entropy of modes under about 100 cm⁻¹ is damped by Grimme's formula. Only one conformer counts, so entropies and free energies of floppy molecules are rough. All the methods share these terms, and the spin–orbit shift.", "charges_and_bond_orders": "Intrinsic charges and spin populations come from the DFT code's own form of intrinsic atomic orbitals, and bond orders are Wiberg–Mayer indices in similar orbitals.", "spin_orbit_coupling": "Only degenerate radicals' first-order lowering is counted, from their PBE0 orbitals, or for a free atom from the DFT code's built-in PBE atom."}, "check_against_measurements": "This reaction counts as unchecked, as the check had too few cases like it. On 36 measured main-group bond enthalpies (nearly all to H, halogens or alkyls, and none of them to Ga or In), ωB97M-V is off by a mean of 10 kJ/mol (3.1%), and passes the marks that were set beforehand.", "check_of_the_search": "Of 139 random reactions that were searched again, with 2.5 times the effort and other random starts, 0 of 263 species and 2 of 32 saddles came out over 4 kJ/mol lower. The largest fall in a barrier was 41 kJ/mol (13%). The reaction enthalpies moved by a mean of 0.1 kJ/mol (0.04%). That leaves out 1 whose repeat hadn't ended.", "products_less_reactants": {"enthalpy_at_298_K_kJ_per_mol": {"ωB97M-V": 591.6, "PBE0-D3(BJ)": 569.7, "r²SCAN-D4": 557.7, "ωB97M(2)": 592.0, "CCSD(T)": 589.1}, "agreement": "The 5 values agree on its sign. They span 34 kJ/mol, or 6% of ωB97M-V's.", "its_parts_kJ_per_mol": {"ωB97M-V electronic energy": 614.4, "spin–orbit shift": -0.8, "PBE0-D3(BJ) zero-point energy": -29.2, "heating to 298 K": 7.1}, "PBE0-D3(BJ)_entropy_at_298_K_J_per_mol_K": 170, "ωB97M-V_Gibbs_energy_at_1_bar_kJ_per_mol": {"298 K": 541, "500 K": 506, "700 K": 471}, "D3(BJ)_dispersion's_part_of_PBE0's_value_kJ_per_mol": 6.9}, "the_broken_bond_in_PBE0-D3(BJ)": {"ligand": "OtBu", "distances_Å": {"B–O": 1.338}, "bond_order": 1.32, "relaxed_force_constant_N_per_m": 702, "ligand's_intrinsic_charge_e": -0.13, "ligand's_Bader_charge_e": -0.77, "electronic_energy_to_part_the_unrelaxed_fragments_kJ_per_mol": 602, "their_relaxation_afterwards_kJ_per_mol": {"the rest": -2, "the ligand": -8}}, "ceilings_on_the_rate": {"method": "A rough ceiling, as no path was searched: the equilibrium constant, times the rate at which the two products would rejoin if every collision of hard spheres 5 Å across did so, and at most kT/h. A barrier to rejoining, a change of spin or the need to line up makes the real rate lower, perhaps by powers of ten. It's the forward rate alone, in the high-pressure limit, so a small molecule at a reactor's pressure can be far slower, and a surface far faster. The rates aren't checked against measurements, and an error of 10 kJ/mol changes one 8-fold at 300 °C. The methods share their entropies, whose error can be tenfold too, and isn't in the spread.", "200 °C": {"log10_of_the_rate_per_s": {"ωB97M-V": -46.3, "PBE0-D3(BJ)": -43.9, "r²SCAN-D4": -42.6, "ωB97M(2)": -46.4, "CCSD(T)": -46.0}, "spread_across_methods_in_powers_of_ten": 3.8, "in_ωB97M-V": {"set_by": "the products' parting", "ΔH_kJ_per_mol": 593, "log10_of_the_prefactor_of_exp(−ΔH/RT)_per_s": 19.2}}, "300 °C": {"log10_of_the_rate_per_s": {"ωB97M-V": -34.9, "PBE0-D3(BJ)": -32.9, "r²SCAN-D4": -31.8, "ωB97M(2)": -35.0, "CCSD(T)": -34.7}, "spread_across_methods_in_powers_of_ten": 3.1, "in_ωB97M-V": {"set_by": "the products' parting", "ΔH_kJ_per_mol": 593, "log10_of_the_prefactor_of_exp(−ΔH/RT)_per_s": 19.1}}, "400 °C": {"log10_of_the_rate_per_s": {"ωB97M-V": -26.9, "PBE0-D3(BJ)": -25.2, "r²SCAN-D4": -24.3, "ωB97M(2)": -26.9, "CCSD(T)": -26.7}, "spread_across_methods_in_powers_of_ten": 2.7, "in_ωB97M-V": {"set_by": "the products' parting", "ΔH_kJ_per_mol": 593, "log10_of_the_prefactor_of_exp(−ΔH/RT)_per_s": 19.1}}}, "species": [{"species": "BH2(OtBu)", "name": "(tert-butoxy)borane", "formula": "C4H11BO", "spin": "singlet", "starts_relaxed": {"by the learned potential": 32, "by DFT, until clearly higher": 1}, "in_PBE0-D3(BJ)": {"bonds_to_the_centre": [{"ligand": "H", "count": 2, "distances_Å": {"B–H": 1.197}, "bond_order": 0.97, "relaxed_force_constant_N_per_m": 370, "ligand's_intrinsic_charge_e": 0.01}, {"ligand": "OtBu", "count": 1, "distances_Å": {"B–O": 1.338}, "bond_order": 1.32, "relaxed_force_constant_N_per_m": 702, "ligand's_intrinsic_charge_e": -0.13}], "angles_degrees": {"H–B–H": [122], "H–B–O": [116, 122]}, "centre's_charge_e": {"intrinsic": 0.14, "Bader": 2.05}, "dipole_moment_D": 1.93, "highest_filled_level_eV": -8.14, "orbital_gap_eV": 7.78, "zero_point_energy_kJ_per_mol": 388.1, "entropy_at_298_K_J_per_mol_K": 347, "strongest_harmonic_infrared_bands_[cm⁻¹,km/mol]": [[1228, 74], [1394, 87], [1408, 192], [2546, 107], [2635, 184]], "atoms_Å": "B 0.000 0.000 0.000; H -0.910 0.372 0.683; H 0.679 -0.940 0.314; C 2.617 0.518 -1.389; C 1.268 0.383 -2.075; C 1.117 1.418 -3.173; C 1.063 -1.018 -2.623; O 0.216 0.687 -1.128; H 2.722 -0.213 -0.586; H 3.422 0.353 -2.107; H 2.731 1.518 -0.969; H 1.227 2.424 -2.764; H 0.132 1.341 -3.634; H 1.875 1.271 -3.944; H 1.813 -1.237 -3.385; H 0.075 -1.107 -3.078; H 1.153 -1.764 -1.833"}}, {"species": "BH2", "name": "boron dihydride", "formula": "H2B", "spin": "doublet", "⟨S²⟩_in_ωB97M-V": 0.751, "starts_relaxed": {"by the learned potential": 8, "by DFT, until clearly higher": 3}, "in_PBE0-D3(BJ)": {"bonds_to_the_centre": [{"ligand": "H", "count": 2, "distances_Å": {"B–H": 1.191}, "bond_order": 1.0, "relaxed_force_constant_N_per_m": 385, "ligand's_intrinsic_charge_e": 0.03}], "angles_degrees": {"H–B–H": [129]}, "centre's_charge_e": {"intrinsic": -0.07, "Bader": 1.27}, "centre's_intrinsic_spin_population": 1.02, "dipole_moment_D": 0.5, "highest_filled_level_eV": -6.16, "orbital_gap_eV": 3.82, "zero_point_energy_kJ_per_mol": 37.8, "entropy_at_298_K_J_per_mol_K": 194, "strongest_harmonic_infrared_bands_[cm⁻¹,km/mol]": [[978, 8], [2583, 14], [2755, 93]], "atoms_Å": "B 0.000 0.000 0.000; H -1.164 -0.142 0.206; H 0.718 -0.601 -0.736"}}, {"species": "OtBu", "name": "tert-butoxyl radical", "formula": "C4H9O", "smiles": "CC(C)(C)[O]", "spin": "doublet", "⟨S²⟩_in_ωB97M-V": 0.754}], "run_times": ["search over shapes, conformers and spins, with the learned potential OrbMol-v2, 3 runs (3 to 17 atoms): 11 to 58 s each on 4 vCPUs (AMD EPYC, Intel Xeon).", "PBE0-D3(BJ) relaxations and vibrations, in the DFT code (17 atoms): 68 s on 8 vCPUs (AMD EPYC).", "single points in four functionals, with PBE0's charges and bond orders, in the DFT code (17 atoms): 62 s on 8 vCPUs (AMD EPYC).", "PBE0-D3(BJ) relaxations and vibrations, in the DFT code, 2 runs (3 to 14 atoms): 30 to 50 s each on 4 vCPUs (AMD EPYC).", "single points in four functionals, with PBE0's charges and bond orders, in the DFT code, 2 runs (3 to 14 atoms): 19 to 85 s each on 4 vCPUs (AMD EPYC).", "CCSD(T) in a triple-zeta basis, and MP2 in a quadruple-zeta one, in the DFT code, 2 runs (14 to 17 atoms): 106 to 158 s each on 16 vCPUs (AMD EPYC, Intel Xeon).", "CCSD(T) in a triple-zeta basis, and MP2 in a quadruple-zeta one, in the DFT code (3 atoms): 8 s on 4 vCPUs (AMD EPYC).", "PBE0-D3(BJ) single points of the two unrelaxed fragments, in the DFT code (14 atoms): 16 s on 4 vCPUs (AMD EPYC)."]}